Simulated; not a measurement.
{"material": "amorphous SiO₂/largely crystalline HfO₂ with an oxide layer of 75% Zr and 25% Ce", "family": "dipole layers between amorphous silica and largely crystalline hafnia", "design": {"dopant": "Ce", "codopant": "Zr", "share": 75}, "added_cations_1e14_per_cm2": {"Ce": 1.81, "Zr": 5.44}, "method": "Learned potentials made this structure. NEP89 quenched the two films, and PET-MAD relaxed them, and then, with every mass set to 25 u, melted the middle of the stack at 5000 K, held it at 3200 K for 4.5 ps, cooled it to 1400 K in 9 ps and then to 100 K, and relaxed it. r²SCAN at 500 eV (PAW, Γ point, dipole correction) then relaxed it for up to 12 steps, towards 0.12 eV/Å. Atoms tagged 0 stayed where the potentials put them, and those tagged 2 moved as one body. The undoped stacks' and crystalline oxides' values were calculated beforehand in the DFT code, with the same PAW files. A threshold shift is the vacuum step of a blank, which is the same stack with a layer of HfO₂, less this stack's.", "check_against_measurements": "This method missed its check: for six elements, differences between mean shifts were 0.32 V off, where 0.25 was allowed and predicting no change gives 0.44. That supports a large change's direction, and not its size. The other quantities are unchecked. No measured shift was compared for Ce. No measured shift was compared for Zr.", "limits": "There is no silicon channel, gate metal or fixed charge, and the layer was put at the interface by hand. The potentials have no explicit long-range electrostatics. PET-MAD's energies favour large dipoles more than r²SCAN's do, so it probably exaggerates differences between layers. The slab's free faces can set its gap. The melt's height is fixed by an assumed volume for each oxide, which the added thickness mostly repeats.", "note": "This is one small glass. Its step scatters from glass to glass by 0.6 to 1.2 V, depending on the layer, so only the mean of many is a prediction. A state's shares are as the DFT code divides it among the atoms, and another division would give other shares.", "zero_of_the_shifts": "The blank only adds HfO₂ to HfO₂, which should shift nothing, yet its vacuum step lies 0.26 ± 0.05 V from that of the stack with no layer, for an unknown cause. So the zero of these shifts is unsure by about that much, and those from the blank were mostly more negative than the measured ones.", "threshold_shift_of_all_cells_V": {"mean": -0.289, "standard_error": 0.06, "cells": 124, "mean_from_the_stack_with_no_layer": -0.02}, "r2SCAN": {"vacuum_step_hafnia_less_silica_eV": -1.206, "slab_gap_eV": 1.663, "highest_filled_state_shares": {"O": 0.96, "Si": 0.0, "Hf": 0.02, "Zr": 0.01, "Ce": 0.01}, "lowest_empty_state_shares": {"O": 0.05, "Si": 0.0, "Hf": 0.0, "Zr": 0.0, "Ce": 0.95}, "threshold_shift_V": -0.16, "largest_force_left_eV_per_angstrom": 0.239, "dopants": {"Ce": {"effective_coordination_number": 5.18, "oxygen_bond_angstrom": 2.244, "share_of_its_oxygens_on_Si": 0.25, "share_of_its_oxygens_on_Hf": 0.67}, "Zr": {"effective_coordination_number": 4.66, "oxygen_bond_angstrom": 2.033, "share_of_its_oxygens_on_Si": 0.33, "share_of_its_oxygens_on_Hf": 0.63}}, "Si_O_Si_bridges": 41, "oxygens_on_one_Si": 14, "O_O_bonds": 0}, "structure_from_the_learned_potentials": {"cell_angstrom": [10.5, 10.5, 29.0], "elements": "O O O O O Si Si O Si Si Si Si O O O O O O Si O O O Si O Si Si O Si Si O O O O O O Si O O O O Si O O O O Si Si Si O O O Si Si Si O O O O O O O Si O O O Si O O Si Si O O Hf O O O Hf Hf O O O O Hf O O Hf O O Hf O Hf O O O Hf O O O O O Hf Hf O O O O O O O Hf O O O O O O O Hf Hf Hf Hf O O O O O Hf O O Hf Hf O O Hf Hf O O Hf Hf O Hf Hf O O O Zr O O Zr Zr O Zr Zr Ce Zr O O O O O O O O O Ce O O O", "tags": "000111011101001011000011101100111010001100010100101011000010011110001111122112112121112111222211122221122222211211121122211122222212112112111221111111111111111111111111", "positions_angstrom": [[0.65, 7.372, 8.562], [7.923, 1.244, 8.79], [8.606, 9.774, 5.778], [1.732, 3.412, 13.094], [0.702, 9.364, 10.337], [8.281, 6.618, 9.729], [7.054, 9.508, 6.22], [7.452, 6.674, 11.182], [7.957, 2.844, 9.167], [5.343, 4.092, 10.745], [3.577, 5.791, 7.152], [5.802, 6.934, 11.126], [9.646, 9.429, 8.085], [1.666, 3.479, 5.226], [8.993, 8.043, 10.009], [0.365, 2.667, 7.324], [10.046, 4.474, 12.253], [2.462, 6.083, 11.171], [6.63, 6.561, 6.956], [2.725, 1.775, 6.847], [2.504, 6.864, 6.553], [7.392, 6.573, 8.4], [9.276, 10.478, 16.763], [2.055, 0.897, 11.349], [5.666, 3.188, 13.732], [6.426, 0.661, 8.528], [5.601, 0.397, 9.89], [10.11, 4.247, 10.647], [10.016, 9.482, 6.517], [9.395, 3.806, 5.453], [9.201, 2.985, 10.192], [9.35, 5.453, 9.844], [5.536, 8.277, 10.289], [0.58, 0.2, 6.334], [2.878, 9.541, 16.2], [1.262, 1.297, 7.337], [8.175, 3.65, 7.766], [7.003, 2.709, 5.526], [6.529, 3.325, 9.894], [3.759, 3.75, 10.443], [0.353, 3.848, 6.177], [1.536, 0.612, 8.765], [5.041, 6.431, 7.244], [3.317, 9.588, 9.882], [3.737, 4.37, 6.407], [1.626, 6.887, 12.357], [5.783, 1.675, 5.836], [3.136, 2.977, 5.842], [4.471, 2.108, 13.622], [4.432, 2.27, 5.109], [1.753, 0.936, 14.564], [7.929, 3.869, 6.179], [2.581, 4.876, 10.076], [1.937, 10.395, 10.133], [6.676, 9.743, 7.793], [6.801, 7.912, 6.05], [5.627, 1.62, 7.47], [6.175, 0.134, 5.394], [5.345, 5.656, 10.278], [0.434, 5.36, 6.794], [0.163, 8.031, 6.1], [10.329, 8.581, 9.263], [5.38, 7.029, 12.654], [5.612, 4.066, 12.338], [0.15, 7.331, 11.901], [0.928, 6.899, 7.006], [2.892, 5.455, 8.584], [7.207, 5.324, 6.069], [4.763, 9.69, 10.607], [0.595, 4.455, 13.544], [1.131, 4.125, 10.095], [1.366, 5.889, 13.619], [1.72, 9.517, 19.959], [1.634, 0.079, 21.878], [10.378, 8.184, 23.889], [1.759, 0.442, 18.619], [5.212, 4.446, 19.823], [3.381, 1.495, 22.362], [1.691, 5.429, 17.671], [10.378, 1.78, 20.246], [6.882, 0.126, 23.833], [2.821, 4.023, 19.714], [10.379, 6.744, 22.365], [4.618, 9.852, 12.194], [8.804, 7.235, 14.302], [4.766, 10.244, 16.417], [5.129, 7.858, 22.075], [8.662, 5.497, 17.436], [5.103, 7.926, 19.454], [8.474, 7.777, 18.642], [5.13, 9.332, 23.464], [8.641, 5.33, 21.879], [3.38, 0.126, 23.835], [8.627, 7.856, 22.077], [4.277, 8.338, 13.599], [3.759, 9.267, 20.12], [7.072, 1.238, 20.255], [6.876, 8.184, 23.891], [5.13, 2.61, 22.072], [6.882, 5.375, 23.834], [5.13, 4.081, 23.462], [1.633, 2.362, 19.418], [8.854, 0.432, 18.306], [10.383, 5.375, 23.839], [3.38, 5.376, 23.836], [3.381, 8.186, 23.889], [8.641, 0.078, 21.879], [1.632, 5.328, 21.88], [10.382, 0.124, 23.836], [8.483, 2.488, 19.287], [7.606, 2.792, 17.554], [8.63, 2.607, 22.076], [3.656, 6.498, 20.225], [1.771, 7.816, 18.817], [6.501, 6.403, 20.047], [1.63, 7.857, 22.078], [7.253, 4.042, 19.896], [1.796, 5.83, 19.652], [3.379, 6.746, 22.364], [6.878, 6.746, 22.365], [1.63, 9.331, 23.464], [3.768, 1.479, 16.78], [5.199, 4.766, 17.835], [5.413, 9.862, 18.215], [5.135, 0.083, 21.878], [10.382, 2.934, 23.886], [8.631, 9.33, 23.464], [6.878, 2.936, 23.888], [1.633, 2.607, 22.075], [1.633, 4.08, 23.464], [8.548, 5.785, 19.464], [3.382, 2.935, 23.888], [4.452, 7.378, 17.613], [5.139, 0.514, 19.835], [6.879, 1.497, 22.363], [5.195, 2.496, 19.005], [6.204, 1.118, 16.014], [8.634, 4.08, 23.463], [5.042, 6.024, 16.21], [6.56, 9.127, 20.26], [1.762, 0.866, 16.526], [10.382, 1.494, 22.362], [5.131, 5.331, 21.878], [3.303, 1.402, 20.328], [0.283, 9.87, 16.721], [5.713, 2.794, 17.039], [1.089, 2.642, 17.425], [8.343, 9.701, 12.783], [8.858, 7.852, 12.536], [2.624, 1.71, 13.053], [10.334, 9.174, 20.348], [8.549, 7.324, 16.357], [8.488, 9.51, 19.799], [1.939, 7.606, 16.653], [10.484, 4.59, 16.951], [9.896, 4.042, 19.008], [10.383, 6.354, 20.244], [3.685, 6.97, 15.08], [0.053, 6.735, 16.273], [6.706, 6.797, 15.885], [9.13, 1.115, 15.629], [2.454, 8.168, 12.839], [7.079, 2.413, 13.71], [10.464, 4.145, 14.99], [7.498, 0.424, 14.354], [8.202, 9.351, 16.257], [5.437, 4.041, 15.169], [5.498, 9.428, 14.753]]}, "structure_after_r2SCAN": {"cell_angstrom": [10.5, 10.5, 29.0], "elements": "O O O O O Si Si O Si Si Si Si O O O O O O Si O O O Si O Si Si O Si Si O O O O O O Si O O O O Si O O O O Si Si Si O O O Si Si Si O O O O O O O Si O O O Si O O Si Si O O Hf O O O Hf Hf O O O O Hf O O Hf O O Hf O Hf O O O Hf O O O O O Hf Hf O O O O O O O Hf O O O O O O O Hf Hf Hf Hf O O O O O Hf O O Hf Hf O O Hf Hf O O Hf Hf O Hf Hf O O O Zr O O Zr Zr O Zr Zr Ce Zr O O O O O O O O O Ce O O O", "tags": "000111011101001011000011101100111010001100010100101011000010011110001111122112112121112111222211122221122222211211121122211122222212112112111221111111111111111111111111", "positions_angstrom": [[0.65, 7.372, 8.562], [7.923, 1.244, 8.79], [8.606, 9.774, 5.778], [2.067, 3.315, 12.915], [0.706, 9.35, 10.337], [8.301, 6.564, 9.716], [7.054, 9.508, 6.22], [7.482, 6.615, 11.171], [8.007, 2.834, 9.158], [5.433, 4.105, 10.728], [3.577, 5.791, 7.152], [5.838, 6.95, 11.163], [9.646, 9.429, 8.085], [1.666, 3.479, 5.226], [9.026, 7.98, 10.014], [0.365, 2.667, 7.324], [10.23, 4.313, 12.231], [2.655, 5.998, 11.168], [6.63, 6.561, 6.956], [2.725, 1.775, 6.847], [2.504, 6.864, 6.553], [7.392, 6.573, 8.4], [9.89, 10.19, 16.585], [2.12, 0.885, 11.271], [6.023, 3.05, 13.604], [6.426, 0.661, 8.528], [5.59, 0.404, 9.894], [10.203, 4.182, 10.614], [10.016, 9.482, 6.517], [9.395, 3.806, 5.453], [9.283, 2.935, 10.144], [9.373, 5.402, 9.882], [5.586, 8.311, 10.345], [0.58, 0.2, 6.334], [3.534, 9.314, 15.61], [1.262, 1.297, 7.337], [8.175, 3.65, 7.766], [7.003, 2.709, 5.526], [6.602, 3.351, 9.866], [3.872, 3.693, 10.396], [0.353, 3.848, 6.177], [1.536, 0.612, 8.765], [5.041, 6.431, 7.244], [3.327, 9.525, 9.829], [3.737, 4.37, 6.407], [1.808, 6.764, 12.348], [5.783, 1.675, 5.836], [3.136, 2.977, 5.842], [4.815, 1.992, 13.561], [4.432, 2.27, 5.109], [2.106, 0.846, 14.388], [7.929, 3.869, 6.179], [2.677, 4.816, 10.06], [1.956, 10.351, 10.098], [6.676, 9.743, 7.793], [6.801, 7.912, 6.05], [5.627, 1.62, 7.47], [6.175, 0.134, 5.394], [5.364, 5.677, 10.303], [0.434, 5.36, 6.794], [0.163, 8.031, 6.1], [10.332, 8.575, 9.262], [5.431, 7.081, 12.68], [5.796, 4.04, 12.302], [0.344, 7.151, 11.801], [0.928, 6.899, 7.006], [2.892, 5.455, 8.584], [7.207, 5.324, 6.069], [4.744, 9.691, 10.607], [0.876, 4.26, 13.437], [1.212, 4.099, 10.038], [1.554, 5.733, 13.578], [2.307, 9.236, 19.789], [2.226, -0.239, 21.698], [10.97, 7.866, 23.708], [2.404, 0.107, 18.38], [5.808, 4.145, 19.683], [3.973, 1.177, 22.182], [2.219, 5.173, 17.469], [10.989, 1.478, 20.058], [7.474, -0.192, 23.653], [3.358, 3.711, 19.501], [10.971, 6.426, 22.185], [4.496, 9.929, 12.185], [9.08, 6.841, 14.218], [5.354, 10.074, 16.192], [5.721, 7.54, 21.894], [9.143, 5.22, 17.3], [5.622, 7.602, 19.266], [9.044, 7.496, 18.527], [5.722, 9.014, 23.283], [9.233, 5.012, 21.699], [3.972, -0.192, 23.654], [9.219, 7.538, 21.897], [4.368, 8.42, 13.694], [4.326, 8.922, 20.014], [7.668, 0.926, 20.065], [7.468, 7.866, 23.711], [5.722, 2.292, 21.891], [7.474, 5.057, 23.654], [5.722, 3.763, 23.282], [2.248, 2.031, 19.225], [9.47, 0.133, 18.131], [10.975, 5.057, 23.658], [3.972, 5.059, 23.656], [3.973, 7.868, 23.709], [9.233, -0.24, 21.699], [2.224, 5.011, 21.699], [10.974, -0.194, 23.656], [9.073, 2.193, 19.122], [8.218, 2.572, 17.397], [9.223, 2.289, 21.896], [4.239, 6.159, 20.06], [2.319, 7.534, 18.677], [7.068, 6.118, 19.882], [2.222, 7.539, 21.898], [7.829, 3.739, 19.755], [2.368, 5.535, 19.456], [3.971, 6.428, 22.184], [7.47, 6.428, 22.185], [2.223, 9.013, 23.284], [4.305, 1.251, 16.555], [5.776, 4.536, 17.718], [5.814, 9.51, 18.0], [5.727, -0.235, 21.698], [10.974, 2.616, 23.706], [9.223, 9.012, 23.284], [7.471, 2.618, 23.707], [2.225, 2.289, 21.894], [2.225, 3.762, 23.283], [9.109, 5.497, 19.32], [3.975, 2.617, 23.708], [4.737, 7.04, 17.507], [5.735, 0.168, 19.643], [7.472, 1.179, 22.183], [5.784, 2.198, 18.817], [6.821, 0.913, 15.927], [9.226, 3.763, 23.283], [5.446, 5.784, 16.086], [7.088, 8.867, 19.992], [2.332, 0.654, 16.306], [10.974, 1.176, 22.182], [5.724, 5.013, 21.697], [3.896, 1.066, 20.142], [0.905, 9.577, 16.514], [6.322, 2.608, 16.9], [1.644, 2.355, 17.254], [8.754, 9.457, 12.744], [9.061, 7.575, 12.489], [2.985, 1.599, 12.88], [10.92, 8.892, 20.176], [8.994, 7.047, 16.252], [9.071, 9.233, 19.643], [2.402, 7.384, 16.498], [10.98, 4.321, 16.809], [10.437, 3.759, 18.829], [10.966, 6.039, 20.07], [4.03, 6.737, 15.002], [0.523, 6.483, 16.147], [7.05, 6.73, 15.991], [9.743, 0.868, 15.495], [2.577, 8.047, 12.9], [7.432, 2.276, 13.466], [10.804, 3.843, 14.882], [8.064, 0.332, 14.199], [8.806, 9.087, 16.087], [5.926, 3.869, 15.068], [6.054, 9.336, 14.475]]}, "run_times": ["melt and quench of 2 cells with the learned potential PET-MAD, 64 runs (168 atoms): 2,177 to 7,781 s each on 4 vCPUs (AMD EPYC, Intel Xeon).", "r²SCAN relaxation, 128 runs (168 atoms): 385 to 3,536 s each on 16 vCPUs (AMD EPYC, Intel Xeon).", "HSE06 single point, 4 runs (168 atoms): 550 to 2,776 s each on 16 vCPUs (AMD EPYC, Intel Xeon)."]}